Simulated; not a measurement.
{"formula": "NaFe(SeO4)2", "space_group": "C2/m", "property": "infrared spectrum", "method": {"name": "r²SCAN+U (U = 2.5 eV on Fe), from the harmonic vibrations at Γ and the Born charges, with those charges from Berry phases, and with the electronic permittivity in HSE06", "program": "dft", "known_error": "In our tests of r²SCAN on 200 measured infrared and Raman lines of 41 crystals, half of the frequencies were within 1.6% and nine in ten within 7%, soft ones worst, but no intensity was compared with a measurement; none of those tests was on a magnet."}, "notes": ["In our tests HSE06's electronic permittivity was 5% below the measured one in MnO, and 7 to 25% below PBEsol+U's in four oxides.", "By symmetry, the optical modes are 9Ag + 6Bg, seen in Raman spectra alone; and 7Au + 11Bu, seen in infrared spectra alone.", "Only a few kinds of bond are examined in naming a mode's motion, so it may also stretch others.", "The magnetic order has less symmetry than the atoms, and the modes are averaged over its domains, so any splitting that it causes is left out.", "The lines are at their harmonic, transverse frequencies. Stability away from Γ wasn't calculated. Intensities are areas, averaged over directions and for a mole of the formula as it's written. A relative one has the largest as 100, and is null where symmetry forbids the line. Brackets give the direction of the field that is absorbed. Only the main shares of the kinetic energy are given.", "The remaining notes are on the crystal's structure and ground state.", "In our tests on oxides, the gap in r²SCAN with a U missed measured ones by 0.5 eV on average, and was about as often too wide as too narrow.", "r²SCAN+U can choose the wrong magnetic order, or give one to a crystal that really has none."], "values": {"infrared_active_lines": 18, "strongest_line_cm-1": 770, "its_intensity_km_per_mol": 1961, "total_intensity_km_per_mol": 7389, "highest_polar_longitudinal_frequency_cm-1": 996, "lines": [{"frequency_cm-1": 83, "symmetry": "Au (∥ b)", "relative_intensity": 3, "raman_active": false, "kinetic_energy": "O 52%, Na 47%"}, {"frequency_cm-1": 105, "symmetry": "Bg", "relative_intensity": null, "raman_active": true, "kinetic_energy": "O 93%", "motion": "turns SeO₄ groups"}, {"frequency_cm-1": 109, "symmetry": "Ag", "relative_intensity": null, "raman_active": true, "kinetic_energy": "O 51%, Se 49%", "motion": "shifts SeO₄ groups"}, {"frequency_cm-1": 129, "symmetry": "Au (∥ b)", "relative_intensity": 0, "raman_active": false, "kinetic_energy": "O 45%, Na 41%"}, {"frequency_cm-1": 138, "symmetry": "Ag", "relative_intensity": null, "raman_active": true, "kinetic_energy": "Se 53%, O 47%", "motion": "shifts SeO₄ groups"}, {"frequency_cm-1": 139, "symmetry": "Bu (⊥ b)", "relative_intensity": 0, "raman_active": false, "kinetic_energy": "Na 52%, O 33%, Fe 15%"}, {"frequency_cm-1": 152, "symmetry": "Bg", "relative_intensity": null, "raman_active": true, "kinetic_energy": "O 51%, Se 49%", "motion": "shifts SeO₄ groups"}, {"frequency_cm-1": 158, "symmetry": "Bu (⊥ b)", "relative_intensity": 4, "raman_active": false, "kinetic_energy": "Na 61%, O 20%"}, {"frequency_cm-1": 183, "symmetry": "Au (∥ b)", "relative_intensity": 8, "raman_active": false, "kinetic_energy": "O 85%", "motion": "turns SeO₄ groups"}, {"frequency_cm-1": 212, "symmetry": "Bu (⊥ b)", "relative_intensity": 7, "raman_active": false, "kinetic_energy": "Na 62%, O 30%"}, {"frequency_cm-1": 227, "symmetry": "Au (∥ b)", "relative_intensity": 35, "raman_active": false, "kinetic_energy": "O 51%, Fe 48%"}, {"frequency_cm-1": 228, "symmetry": "Bu (⊥ b)", "relative_intensity": 22, "raman_active": false, "kinetic_energy": "Fe 65%, O 17%"}, {"frequency_cm-1": 245, "symmetry": "Bg", "relative_intensity": null, "raman_active": true, "kinetic_energy": "O 99%", "motion": "turns SeO₄ groups"}, {"frequency_cm-1": 280, "symmetry": "Ag", "relative_intensity": null, "raman_active": true, "kinetic_energy": "O 76%, Se 24%", "motion": "turns SeO₄ groups"}, {"frequency_cm-1": 328, "symmetry": "Bu (⊥ b)", "relative_intensity": 0, "raman_active": false, "kinetic_energy": "O 73%, Fe 18%", "motion": "bends SeO₄ groups"}, {"frequency_cm-1": 338, "symmetry": "Bu (⊥ b)", "relative_intensity": 8, "raman_active": false, "kinetic_energy": "O 54%, Fe 27%, Se 19%", "motion": "bends SeO₄ groups"}, {"frequency_cm-1": 339, "symmetry": "Ag", "relative_intensity": null, "raman_active": true, "kinetic_energy": "O 98%", "motion": "bends SeO₄ groups"}, {"frequency_cm-1": 353, "symmetry": "Au (∥ b)", "relative_intensity": 9, "raman_active": false, "kinetic_energy": "O 74%, Se 22%", "motion": "bends SeO₄ groups"}, {"frequency_cm-1": 383, "symmetry": "Bg", "relative_intensity": null, "raman_active": true, "kinetic_energy": "O 95%", "motion": "bends SeO₄ groups"}, {"frequency_cm-1": 388, "symmetry": "Bg", "relative_intensity": null, "raman_active": true, "kinetic_energy": "O 80%, Se 20%", "motion": "bends SeO₄ groups"}, {"frequency_cm-1": 397, "symmetry": "Bu (⊥ b)", "relative_intensity": 27, "raman_active": false, "kinetic_energy": "O 70%, Fe 18%", "motion": "bends SeO₄ groups"}, {"frequency_cm-1": 400, "symmetry": "Ag", "relative_intensity": null, "raman_active": true, "kinetic_energy": "O 80%, Se 20%", "motion": "bends SeO₄ groups"}, {"frequency_cm-1": 419, "symmetry": "Au (∥ b)", "relative_intensity": 1, "raman_active": false, "kinetic_energy": "O 77%", "motion": "bends SeO₄ groups"}, {"frequency_cm-1": 487, "symmetry": "Bu (⊥ b)", "relative_intensity": 18, "raman_active": false, "kinetic_energy": "O 72%, Se 18%", "motion": "bends SeO₄ groups"}, {"frequency_cm-1": 497, "symmetry": "Ag", "relative_intensity": null, "raman_active": true, "kinetic_energy": "O 87%", "motion": "bends SeO₄ groups"}, {"frequency_cm-1": 770, "symmetry": "Au (∥ b)", "relative_intensity": 100, "raman_active": false, "kinetic_energy": "O 80%, Se 20%", "motion": "stretches Se–O antisymmetrically"}, {"frequency_cm-1": 774, "symmetry": "Bg", "relative_intensity": null, "raman_active": true, "kinetic_energy": "O 82%, Se 18%", "motion": "stretches Se–O antisymmetrically"}, {"frequency_cm-1": 801, "symmetry": "Ag", "relative_intensity": null, "raman_active": true, "kinetic_energy": "O 83%, Se 17%", "motion": "stretches Se–O antisymmetrically"}, {"frequency_cm-1": 802, "symmetry": "Bu (⊥ b)", "relative_intensity": 68, "raman_active": false, "kinetic_energy": "O 85%", "motion": "stretches Se–O antisymmetrically"}, {"frequency_cm-1": 852, "symmetry": "Bu (⊥ b)", "relative_intensity": 35, "raman_active": false, "kinetic_energy": "O 94%", "motion": "stretches Se–O"}, {"frequency_cm-1": 874, "symmetry": "Ag", "relative_intensity": null, "raman_active": true, "kinetic_energy": "O 98%", "motion": "stretches Se–O symmetrically"}, {"frequency_cm-1": 954, "symmetry": "Bu (⊥ b)", "relative_intensity": 29, "raman_active": false, "kinetic_energy": "O 83%, Se 17%", "motion": "stretches Se–O antisymmetrically"}, {"frequency_cm-1": 987, "symmetry": "Ag", "relative_intensity": null, "raman_active": true, "kinetic_energy": "O 79%, Se 21%", "motion": "stretches Se–O antisymmetrically"}]}, "structure": {"cell": {"a": 8.241, "b": 5.465, "c": 7.124, "beta": 91.63}, "sites": [["Na", "2a", 0, 0, 0], ["Fe", "2c", 0, 0, 0.5], ["Se", "4i", 0.3626, 0, 0.7251], ["O", "4i", 0.2374, 0, 0.54], ["O", "4i", 0.2804, 0, 0.9266], ["O", "8j", 0.0194, 0.2538, 0.2925]], "relaxed_in": "r²SCAN+U (U = 2.5 eV on Fe)", "starting_structure": "a measured one from the Crystallography Open Database"}, "ground_state": {"method": "r²SCAN+U", "program": "dft", "energy_above_hull_meV_per_atom": 0, "magnetic_order": "antiferromagnetic"}, "notes_on_the_results": {"notes": ["The Born charges, as means over directions and each element's atoms, are 1.21 for Na, 4.00 for Fe, 3.88 for Se and −1.62 for O. A line's dipole needn't follow from the mean Born charges, since their principal values run from 2.84 to 4.67 for Fe and from −3.21 to −0.92 for O."]}, "run_times": {"this_property": ["r²SCAN+U finite-difference Γ-point phonons with their ground state (24 atoms, 48 k-points, spin-polarised): 8.2 min on 16 vCPUs (AMD EPYC).", "r²SCAN+U single point with Berry-phase polarisation, 37 runs (24 atoms, 96 k-points, spin-polarised): 14 to 44 s each on 16 vCPUs, summing to 23 min.", "HSE06 single point (24 atoms, 16 k-points, spin-polarised): 27 s on 16 vCPUs (AMD EPYC).", "HSE06 DFPT permittivity and Born charges with their ground state (24 atoms, 16 k-points, further k-points of its own for the field's response, spin-polarised): 4.9 min on 32 vCPUs (AMD EPYC).", "Together these used 11 vCPU-hours."]}}